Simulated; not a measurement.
{"formula": "Cu2CrTe3", "space_group": "C2/m", "property": "altermagnetism and spin splitting", "method": {"name": "r²SCAN", "program": "dft", "known_error": "Its classing of a given order agreed with a second analysis for all 137 antiferromagnets in our tests, so it is as sure as the calculated order and structure."}, "notes": ["The values leave out spin–orbit coupling.", "The remaining notes are on the crystal's structure and ground state.", "r²SCAN can give a metal moments that are too large, or that the real one lacks, and can choose the wrong order."], "values": {"is_altermagnet": false, "largest_spin_moment_within_a_sphere_μB": 3.17}, "structure": {"cell": {"a": 20.079, "b": 3.986, "c": 7.103, "beta": 97.15}, "sites": [["Cu", "4i", 0.0404, 0, 0.1552], ["Cu", "4i", 0.2867, 0, 0.575], ["Cr", "4i", 0.3439, 0, 0.9534], ["Te", "4i", 0.0895, 0, 0.8402], ["Te", "4i", 0.248, 0, 0.2134], ["Te", "4i", 0.4145, 0, 0.6445]], "relaxed_in": "r²SCAN", "starting_structure": "a calculated one from the Alexandria database"}, "ground_state": {"method": "r²SCAN", "program": "dft", "energy_above_hull_meV_per_atom": 38, "magnetic_order": "antiferromagnetic"}, "notes_on_the_results": {"notes": ["In the calculated order, spins are parallel out to 6.22 Å, and opposed in all of the Cr–Cr pairs at 7.10 Å and in none at 7.14 Å. The real crystal's pattern can be another.", "It isn't an altermagnet, since a translation takes one spin's atoms to the other's, which makes the two spins' bands the same at every k-point. None of the orders that were searched is one."]}}